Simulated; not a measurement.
{"material": "amorphous SiO₂/largely crystalline HfO₂ with an oxide layer of 50% Ce and 50% Te", "family": "dipole layers between amorphous silica and largely crystalline hafnia", "design": {"dopant": "Ce", "codopant": "Te", "share": 50}, "added_cations_1e14_per_cm2": {"Ce": 3.63, "Te": 3.63}, "method": "Learned potentials made this structure. NEP89 quenched the two films, and PET-MAD relaxed them, and then, with every mass set to 25 u, melted the middle of the stack at 5000 K, held it at 3200 K for 4.5 ps, cooled it to 1400 K in 9 ps and then to 100 K, and relaxed it. r²SCAN at 500 eV (PAW, Γ point, dipole correction) then relaxed it for up to 12 steps, towards 0.12 eV/Å. Atoms tagged 0 stayed where the potentials put them, and those tagged 2 moved as one body. The undoped stacks' and crystalline oxides' values were calculated beforehand in the DFT code, with the same PAW files. A threshold shift is the vacuum step of a blank, which is the same stack with a layer of HfO₂, less this stack's.", "check_against_measurements": "This method missed its check: for six elements, differences between mean shifts were 0.32 V off, where 0.25 was allowed and predicting no change gives 0.44. That supports a large change's direction, and not its size. The other quantities are unchecked. No measured shift was compared for Ce. No measured shift was compared for Te.", "limits": "There is no silicon channel, gate metal or fixed charge, and the layer was put at the interface by hand. The potentials have no explicit long-range electrostatics. PET-MAD's energies favour large dipoles more than r²SCAN's do, so it probably exaggerates differences between layers. The slab's free faces can set its gap. The melt's height is fixed by an assumed volume for each oxide, which the added thickness mostly repeats.", "note": "This is one small glass. Its step scatters from glass to glass by 0.6 to 1.2 V, depending on the layer, so only the mean of many is a prediction. A state's shares are as the DFT code divides it among the atoms, and another division would give other shares.", "zero_of_the_shifts": "The blank only adds HfO₂ to HfO₂, which should shift nothing, yet its vacuum step lies 0.26 ± 0.05 V from that of the stack with no layer, for an unknown cause. So the zero of these shifts is unsure by about that much, and those from the blank were mostly more negative than the measured ones.", "threshold_shift_of_all_cells_V": {"mean": -0.607, "standard_error": 0.07, "cells": 121, "mean_from_the_stack_with_no_layer": -0.352}, "r2SCAN": {"vacuum_step_hafnia_less_silica_eV": -0.461, "slab_gap_eV": 1.084, "highest_filled_state_shares": {"Si": 0.0, "O": 0.82, "Hf": 0.03, "Te": 0.14, "Ce": 0.01}, "lowest_empty_state_shares": {"Si": 0.0, "O": 0.03, "Hf": 0.0, "Te": 0.0, "Ce": 0.96}, "threshold_shift_V": -0.39, "largest_force_left_eV_per_angstrom": 0.116, "dopants": {"Ce": {"effective_coordination_number": 5.19, "oxygen_bond_angstrom": 2.243, "share_of_its_oxygens_on_Si": 0.21, "share_of_its_oxygens_on_Hf": 0.53}, "Te": {"effective_coordination_number": 3.31, "oxygen_bond_angstrom": 1.909, "share_of_its_oxygens_on_Si": 0.07, "share_of_its_oxygens_on_Hf": 0.64}}, "Si_O_Si_bridges": 47, "oxygens_on_one_Si": 3, "O_O_bonds": 0}, "structure_from_the_learned_potentials": {"cell_angstrom": [10.5, 10.5, 30.0], "elements": "Si O Si O O O O O O Si O O O O Si Si O Si O Si O O O O Si O Si Si O O Si O O Si Si Si O O O Si O Si O O O Si Si Si Si O O O O O O O O O O O Si Si O O Si O O Si O O O O O O O Hf Hf O O Hf O O O Hf O O Hf O Hf O O Hf O Hf O O Hf Hf O O Hf O O Hf O O O O Hf Hf Hf O O O O O Hf O Hf O O O O O O O O Hf Hf O O O Hf Hf Hf O O O O O O Hf Hf O Te O O Te Te O O O O Te O O O O O O O O Ce Ce O Ce Ce O", "tags": "000101000011010100011110011110011111011001010010000110010001110111100011112121111121212121212111112212112121222211122122222112111221221212221222111111111111111111111111", "positions_angstrom": [[9.522, 5.212, 6.508], [1.116, 10.161, 7.719], [8.882, 2.516, 6.501], [1.178, 9.603, 12.159], [2.77, 6.05, 5.676], [6.478, 3.59, 18.786], [8.828, 3.955, 5.724], [6.67, 3.954, 9.074], [2.35, 8.626, 5.794], [1.227, 9.735, 6.129], [0.323, 7.131, 12.521], [8.006, 7.971, 17.338], [7.623, 1.512, 6.234], [4.428, 8.385, 10.051], [9.323, 7.994, 6.448], [3.301, 4.528, 9.244], [2.025, 3.406, 5.413], [4.542, 7.228, 8.959], [2.175, 1.933, 7.464], [3.766, 0.99, 10.874], [8.131, 0.944, 10.943], [0.776, 1.79, 9.663], [2.614, 1.987, 11.561], [5.944, 7.46, 8.14], [6.15, 8.318, 6.76], [3.972, 10.196, 11.839], [9.325, 6.74, 12.029], [10.154, 8.0, 9.533], [3.024, 0.518, 9.485], [8.635, 5.38, 7.876], [1.447, 2.0, 6.007], [9.073, 5.205, 12.571], [5.28, 1.683, 10.798], [7.012, 8.743, 12.054], [9.26, 3.768, 11.79], [1.422, 2.81, 10.775], [1.71, 0.561, 5.286], [4.204, 3.239, 9.392], [5.552, 8.076, 12.363], [3.375, 7.465, 6.244], [9.518, 6.581, 5.666], [7.89, 1.063, 12.7], [7.717, 8.217, 6.34], [4.193, 5.812, 9.669], [3.365, 7.484, 7.869], [2.111, 4.739, 6.39], [1.399, 8.086, 11.738], [8.258, 4.146, 8.851], [6.875, 0.624, 7.4], [3.033, 4.495, 7.685], [9.944, 7.774, 7.954], [7.215, 9.051, 10.462], [0.267, 3.117, 11.883], [5.924, 9.937, 6.853], [8.842, 2.826, 8.099], [9.709, 9.5, 9.954], [4.935, 7.755, 5.789], [0.576, 4.932, 6.888], [10.242, 9.147, 5.76], [1.172, 7.85, 10.122], [8.25, 10.204, 9.896], [5.672, 2.647, 9.474], [5.98, 1.523, 8.393], [9.293, 6.901, 10.405], [4.206, 8.597, 11.623], [9.013, 4.148, 10.258], [8.137, 7.687, 12.607], [1.67, 0.915, 8.616], [10.326, 1.927, 6.13], [8.086, 10.448, 8.246], [1.981, 4.214, 10.154], [2.943, 7.707, 12.13], [6.962, 1.664, 14.124], [5.113, 6.476, 21.115], [1.426, 4.755, 24.71], [1.565, 1.933, 18.889], [8.431, 6.2, 23.179], [1.394, 2.375, 20.915], [9.197, 5.484, 18.351], [8.568, 7.274, 19.184], [8.642, 0.844, 21.05], [0.112, 7.411, 18.815], [6.674, 2.364, 22.704], [10.37, 3.722, 21.046], [1.419, 2.311, 24.647], [8.162, 2.836, 12.514], [3.174, 3.607, 24.286], [3.921, 4.708, 19.199], [6.676, 3.614, 24.29], [3.633, 2.111, 19.58], [4.929, 10.005, 24.706], [3.254, 3.735, 20.912], [10.173, 7.607, 22.688], [3.939, 10.352, 19.036], [4.917, 0.99, 17.629], [2.509, 6.734, 17.97], [6.592, 4.93, 20.556], [5.703, 8.456, 20.952], [6.679, 10.334, 22.893], [8.432, 10.012, 24.704], [4.661, 3.131, 17.929], [3.179, 5.078, 22.894], [2.67, 2.928, 17.461], [8.475, 3.616, 18.346], [10.175, 10.333, 22.882], [0.694, 1.391, 17.177], [3.174, 2.357, 22.698], [9.404, 9.631, 18.781], [4.929, 0.948, 23.184], [10.179, 8.861, 24.272], [1.426, 0.945, 23.171], [10.168, 2.361, 22.692], [0.804, 4.78, 16.601], [8.288, 3.207, 16.338], [1.412, 5.088, 20.807], [8.427, 2.319, 24.656], [4.929, 6.196, 23.183], [8.853, 1.634, 18.374], [3.18, 8.859, 24.276], [6.689, 7.612, 22.697], [3.182, 7.605, 22.694], [3.181, 10.33, 22.886], [4.923, 4.757, 24.714], [8.433, 3.732, 20.472], [7.534, 5.861, 15.562], [1.428, 7.564, 24.642], [4.523, 4.966, 16.753], [1.5, 3.064, 15.813], [0.872, 5.572, 18.381], [8.438, 7.568, 24.654], [6.678, 5.085, 22.9], [5.094, 3.838, 21.376], [8.427, 0.952, 23.178], [1.428, 6.191, 23.175], [4.496, 6.54, 18.314], [4.922, 2.314, 24.66], [10.4, 2.367, 14.828], [4.934, 7.565, 24.652], [8.428, 4.762, 24.711], [10.178, 5.078, 22.89], [4.896, 10.306, 20.888], [6.684, 8.862, 24.282], [10.174, 3.608, 24.282], [1.43, 10.005, 24.697], [3.911, 5.545, 15.017], [2.38, 1.438, 14.722], [2.787, 4.118, 14.619], [7.011, 7.662, 15.818], [7.97, 0.206, 19.45], [6.988, 10.142, 12.824], [9.289, 0.559, 13.364], [8.25, 6.23, 21.027], [5.37, 4.922, 14.017], [5.575, 0.861, 15.621], [7.12, 0.073, 16.333], [4.631, 8.409, 19.197], [5.282, 7.421, 16.548], [2.984, 9.509, 17.342], [1.942, 0.01, 19.402], [0.188, 3.544, 19.002], [0.075, 9.876, 15.642], [5.568, 2.736, 15.991], [9.233, 0.961, 16.115], [7.256, 3.929, 14.643], [6.532, 6.264, 18.985], [1.058, 9.17, 17.671], [0.938, 0.657, 13.612], [7.467, 8.75, 20.214]]}, "structure_after_r2SCAN": {"cell_angstrom": [10.5, 10.5, 30.0], "elements": "Si O Si O O O O O O Si O O O O Si Si O Si O Si O O O O Si O Si Si O O Si O O Si Si Si O O O Si O Si O O O Si Si Si Si O O O O O O O O O O O Si Si O O Si O O Si O O O O O O O Hf Hf O O Hf O O O Hf O O Hf O Hf O O Hf O Hf O O Hf Hf O O Hf O O Hf O O O O Hf Hf Hf O O O O O Hf O Hf O O O O O O O O Hf Hf O O O Hf Hf Hf O O O O O O Hf Hf O Te O O Te Te O O O O Te O O O O O O O O Ce Ce O Ce Ce O", "tags": "000101000011010100011110011110011111011001010010000110010001110111100011112121111121212121212111112212112121222211122122222112111221221212221222111111111111111111111111", "positions_angstrom": [[9.522, 5.212, 6.508], [1.116, 10.161, 7.719], [8.882, 2.516, 6.501], [1.244, 9.786, 12.051], [2.77, 6.05, 5.676], [6.77, 4.213, 18.474], [8.828, 3.955, 5.724], [6.67, 3.954, 9.074], [2.35, 8.626, 5.794], [1.227, 9.735, 6.129], [0.346, 7.332, 12.518], [8.366, 8.391, 16.974], [7.623, 1.512, 6.234], [4.447, 8.39, 10.049], [9.323, 7.994, 6.448], [3.327, 4.539, 9.233], [2.025, 3.406, 5.413], [4.542, 7.228, 8.959], [2.175, 1.933, 7.464], [3.789, 1.03, 10.848], [8.182, 1.023, 10.929], [0.784, 1.811, 9.648], [2.649, 2.044, 11.51], [5.944, 7.46, 8.14], [6.15, 8.318, 6.76], [4.017, 10.256, 11.821], [9.385, 6.861, 12.013], [10.191, 8.063, 9.519], [3.038, 0.532, 9.471], [8.635, 5.38, 7.876], [1.447, 2.0, 6.007], [9.19, 5.316, 12.537], [5.303, 1.717, 10.79], [7.049, 8.845, 12.06], [9.351, 3.883, 11.746], [1.453, 2.85, 10.725], [1.71, 0.561, 5.286], [4.212, 3.238, 9.36], [5.587, 8.186, 12.377], [3.375, 7.465, 6.244], [9.518, 6.581, 5.666], [7.928, 1.212, 12.692], [7.717, 8.217, 6.34], [4.224, 5.81, 9.666], [3.365, 7.484, 7.869], [2.111, 4.739, 6.39], [1.431, 8.254, 11.71], [8.258, 4.146, 8.851], [6.875, 0.624, 7.4], [3.033, 4.495, 7.685], [9.944, 7.774, 7.954], [7.226, 9.138, 10.465], [0.33, 3.193, 11.84], [5.924, 9.937, 6.853], [8.842, 2.826, 8.099], [9.736, 9.563, 9.933], [4.935, 7.755, 5.789], [0.576, 4.932, 6.888], [10.242, 9.147, 5.76], [1.21, 7.939, 10.1], [8.277, 10.267, 9.898], [5.68, 2.655, 9.466], [5.98, 1.523, 8.393], [9.337, 6.974, 10.393], [4.239, 8.661, 11.616], [9.075, 4.229, 10.214], [8.161, 7.758, 12.579], [1.67, 0.915, 8.616], [10.326, 1.927, 6.13], [8.086, 10.448, 8.246], [1.994, 4.254, 10.115], [2.955, 7.814, 12.136], [6.829, 1.924, 13.864], [5.436, 7.031, 20.849], [1.767, 5.361, 24.437], [1.863, 2.442, 18.662], [8.772, 6.806, 22.907], [1.699, 2.938, 20.667], [9.551, 6.038, 18.069], [8.892, 7.849, 18.876], [9.039, 1.399, 20.769], [0.437, 7.978, 18.583], [7.015, 2.97, 22.431], [10.664, 4.293, 20.761], [1.76, 2.917, 24.374], [8.23, 2.985, 12.432], [3.516, 4.213, 24.013], [4.149, 5.28, 18.895], [7.017, 4.22, 24.017], [3.936, 2.674, 19.364], [5.27, 10.611, 24.433], [3.576, 4.325, 20.651], [10.514, 8.213, 22.416], [4.267, 10.912, 18.85], [5.321, 1.532, 17.51], [2.792, 7.358, 17.666], [6.933, 5.505, 20.284], [6.049, 8.992, 20.677], [7.02, 10.94, 22.62], [8.773, 10.618, 24.431], [4.941, 3.655, 17.692], [3.52, 5.684, 22.621], [2.983, 3.308, 17.179], [8.756, 4.197, 18.034], [10.517, 10.939, 22.61], [0.947, 1.819, 17.006], [3.515, 2.963, 22.426], [9.607, 10.241, 18.374], [5.27, 1.554, 22.911], [10.52, 9.467, 23.999], [1.768, 1.551, 22.899], [10.509, 2.967, 22.42], [1.213, 5.249, 16.376], [8.473, 3.607, 16.064], [1.712, 5.647, 20.473], [8.768, 2.925, 24.383], [5.27, 6.802, 22.91], [9.089, 2.216, 18.143], [3.521, 9.465, 24.004], [7.03, 8.218, 22.425], [3.524, 8.211, 22.421], [3.522, 10.936, 22.613], [5.264, 5.363, 24.441], [8.733, 4.293, 20.158], [7.696, 6.205, 15.351], [1.77, 8.17, 24.369], [4.746, 5.453, 16.452], [1.753, 3.447, 15.568], [1.208, 6.107, 18.137], [8.78, 8.174, 24.382], [7.019, 5.691, 22.628], [5.423, 4.423, 21.067], [8.768, 1.558, 22.905], [1.769, 6.797, 22.903], [4.78, 7.108, 18.034], [5.263, 2.92, 24.387], [10.61, 2.718, 14.691], [5.275, 8.171, 24.38], [8.769, 5.368, 24.438], [10.519, 5.684, 22.617], [5.263, 10.843, 20.652], [7.025, 9.468, 24.009], [10.515, 4.214, 24.009], [1.771, 10.611, 24.424], [4.071, 5.944, 14.73], [2.571, 1.792, 14.528], [3.023, 4.477, 14.324], [7.295, 8.035, 15.532], [8.248, 0.79, 19.226], [7.113, 10.225, 12.85], [9.312, 0.84, 13.473], [8.599, 6.806, 20.736], [5.54, 5.335, 13.731], [5.716, 1.227, 15.484], [7.338, 0.522, 16.098], [4.92, 8.947, 18.963], [5.582, 7.934, 16.298], [3.399, 10.123, 17.098], [2.264, 0.517, 19.18], [0.485, 4.059, 18.726], [0.454, 10.25, 15.474], [5.711, 3.142, 15.739], [9.46, 1.342, 16.022], [7.312, 4.248, 14.435], [6.834, 6.852, 18.718], [1.474, 9.657, 17.429], [1.089, 0.866, 13.553], [7.808, 9.318, 19.928]]}, "run_times": ["melt and quench of 2 cells with the learned potential PET-MAD, 64 runs (168 atoms): 3,313 to 7,117 s each on 4 vCPUs (AMD EPYC).", "r²SCAN relaxation, 127 runs (168 atoms): 425 to 18,325 s each on 16 vCPUs (AMD EPYC, Intel Xeon).", "HSE06 single point, 4 runs (168 atoms): 764 to 3,109 s each on 16 vCPUs (AMD EPYC, Intel Xeon)."]}